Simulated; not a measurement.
{"formula": "RhBrCl2", "space_group": "C2/m", "property": "electric field gradients and quadrupole couplings", "method": {"name": "r²SCAN+rVV10", "program": "dft", "known_error": "In our tests on 74 crystals, 83 quadrupole couplings of various elements lay typically 10% from the measured ones, and within 25% four times in five, though small ones can be far off."}, "notes": ["The gradients are for atoms at rest. Vzz is the tensor's principal value of largest size. A coupling is the size of eQVzz/h, for the isotope's tabulated quadrupole moment Q (Stone, IAEA, INDC(NDS)-0833, 2021).", "The remaining notes are on the crystal's structure and ground state.", "In our tests on compounds of Rh, Ir, Pd, Pt or Au with oxygen or a halogen, the gap in r²SCAN+rVV10 was typically 30 to 50% narrower than HSE06's, which may itself be too wide."], "structure": {"cell": {"a": 6.004, "b": 10.67, "c": 6.044, "beta": 107.22}, "sites": [["Rh", "4g", 0, 0.1691, 0], ["Br", "4i", 0.2287, 0, 0.2425], ["Cl", "8j", 0.2451, 0.3232, 0.2282]], "relaxed_in": "r²SCAN+rVV10", "starting_structure": "a calculated one from the Open Quantum Materials Database"}, "values": {"sites": {"Rh": {"Vzz_1e21_V_per_m2": 1.01, "asymmetry": 0.34}, "Br": {"Vzz_1e21_V_per_m2": -47.0, "asymmetry": 0.22, "isotope": "79Br", "quadrupole_coupling_size_MHz": 351, "highest_NQR_line_MHz": 177}, "Cl": {"Vzz_1e21_V_per_m2": -20.7, "asymmetry": 0.33, "Vzz_axis": "at 89° to its shortest bond (to Rh)", "isotope": "35Cl", "quadrupole_coupling_size_MHz": 41.0, "highest_NQR_line_MHz": 20.9}}}, "ground_state": {"method": "r²SCAN+rVV10", "program": "dft", "energy_above_hull_meV_per_atom": 1, "magnetic_order": "none"}, "notes_on_the_results": {"notes": ["By Löwdin's projections, Cl's p orbital along the axis of Vzz holds 1.98 electrons, and the two across it 1.65 each on average. These counts move charge from anions to cations, so they compare only between sites with like neighbours, and to about 0.03 electron. In our tests such counts followed large changes of a gradient, but not always those of about 10%."]}, "run_times": {"this_property": ["r²SCAN+rVV10 single point with electric field gradients (8 atoms, 6×6×6 k-mesh): 17 s on 4 vCPUs (Intel Xeon).", "r²SCAN+rVV10 single point (8 atoms, 6×6×6 k-mesh): 19 s on 4 vCPUs (Intel Xeon).", "Together these used 2.4 vCPU-minutes."]}}